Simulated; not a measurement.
{"formula": "Ra3PoSe2", "space_group": "P-3m1", "property": "refractive index and optical absorption", "method": {"name": "r²SCAN with spin–orbit coupling, by independent particles, with the shift that would give HSE06's gap without the coupling, and without excitons, local fields or phonons", "program": "dft", "known_error": "In our tests it missed 15 measured gaps of compounds of Tl, Pb or Bi by 0.4 eV on average, mostly too low, and eight refractive indices were 4% too high."}, "notes": ["Each transition is smeared by 0.1 eV, which limits how well an onset is placed.", "The remaining notes are on the crystal's structure and ground state.", "Nearly all the compounds of Po and Ra from which the hull is built are copies of like elements' compounds, so a missing competing phase is likelier than usual.", "Without spin–orbit coupling, the gap in r²SCAN+rVV10 of a compound of Pb, Bi or Po can be far wider than the real one, as it is in PbTe and Bi₂Te₃.", "With spin–orbit coupling a gap in r²SCAN+rVV10 is usually too narrow, so it needn't be nearer the real one than the gap without."], "caution": "Some of these results are doubtful; see the notes after them.", "values": {"refractive_index_at_long_wavelengths": 2.32, "electronic_permittivity": 5.38, "refractive_index_at_589_nm": 2.66, "refractive_index_at_589_nm_by_polarisation": {"across c": 2.67, "along c": 2.65}, "birefringence_at_long_wavelengths": 0.013, "birefringence_at_589_nm": 0.023, "abbe_number": null, "onset_of_direct_absorption_at_1_per_μm_eV": 2.0, "onset_above_band_gap_eV": 0.27, "onset_of_direct_absorption_at_10_per_μm_eV": 2.87, "direct_absorption_at_589_nm_per_μm": 2.9, "efficiency_of_an_ideal_solar_cell_0.5_μm_thick_by_direct_absorption_percent": 19.1}, "structure": {"cell": {"a": 4.929, "c": 12.126}, "sites": [["Ra", "1a", 0, 0, 0], ["Ra", "2d", "1/3", "2/3", 0.3157], ["Po", "1b", 0, 0, 0.5], ["Se", "2d", "1/3", "2/3", 0.842]], "relaxed_in": "r²SCAN+rVV10", "starting_structure": "a guess, made by putting other elements into another crystal's structure, with its cell estimated from like compounds, by learned potentials and a fit to DFT's volumes"}, "ground_state": {"method": "r²SCAN+rVV10", "program": "dft", "energy_above_hull_meV_per_atom": 17, "magnetic_order": "none"}, "notes_on_the_results": {"notes": ["Every transition is moved up by 0.24 eV, which without the coupling would make the least direct gap 2.48 eV, as in HSE06. The coupling narrows r²SCAN's least direct gap by 0.52 eV, to 1.72 eV, which the shift makes 1.96 eV. It narrows r²SCAN's band gap by 0.60 eV, and the same change turns the 2.34 eV in HSE06 into 1.74 eV.", "The polarisations' onsets lie close together: their spread, from where one reaches 1 per μm to where all do, is 0.06 eV.", "Up to 9 eV, the mean ε₂, smoothed by 0.1 eV, has a peak of 6.3 at 6.1 eV.", "Light of 589 nm lies above the direct gap, so the index there is the real part of a complex one, which we haven't tested and which can change fast with the wavelength. The mean index rises by 0.0723 from 656 to 486 nm, for an Abbe number of 23.0, which doesn't count, since the crystal absorbs at or near those wavelengths.", "Sunlight (AM1.5G) offers 21.5 mA/cm² above the band gap of 1.74 eV, of which a film 500 nm thick on a mirror, with no reflection at its front, absorbs 14.5 by direct transitions. With only the radiative loss of a perfect absorber with that gap, a film's efficiency would be 19.1%.", "Without the coupling, by the same functional and shift, absorption would reach 1 per μm at 2.48 eV, which is 0.14 eV above its band gap of 2.34 eV; the spread between polarisations would be 0.22 eV; the index at 589 nm would be 2.49; a film's efficiency would be 11.7%."]}, "run_times": {"this_property": ["r²SCAN single point, 2 runs (6 atoms): 10 s (50 k-points) and 17 s (144 k-points) on 4 vCPUs (Intel Xeon).", "r²SCAN single point with band energies, 3 runs (6 atoms, 50 k-points): from 13 s (bands at 11 k-points) to 23 s (bands at 51 k-points) on 4 vCPUs (Intel Xeon), summing to 51 s.", "HSE06 single point with band energies (6 atoms, 50 k-points, bands at 2 k-points): 30 s on 16 vCPUs (Intel Xeon).", "r²SCAN+SOC single point with band energies (6 atoms, 50 k-points, with a search for the band edges over many further k-points): 2.4 min on 16 vCPUs (Intel Xeon).", "r²SCAN+SOC single point with independent-particle optics (6 atoms, 72 k-points, 4,608-point k-mesh for the optics, 116 empty bands): 22 min on 32 vCPUs (Intel Xeon).", "r²SCAN single point with independent-particle optics (6 atoms, 72 k-points, 4,608-point k-mesh for the optics, 58 empty bands): 2.4 min on 16 vCPUs (Intel Xeon).", "r²SCAN single point with independent-particle optics (6 atoms, 72 k-points, 58 empty bands, k·p interpolation between the k-points): 7.3 min on 4 vCPUs (Intel Xeon).", "Together these used 14 vCPU-hours."]}}